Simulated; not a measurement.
{"formula": "Sc2Zr2Rh3", "space_group": "R-3m", "property": "optical response and colour of a metal", "method": {"name": "r²SCAN", "program": "dft", "known_error": "In our tests on 21 metals, its reflectance near 633 nm missed the measured one by 4 percentage points in the median, but by 19 to 28 in copper, TiN and AuAl₂, and in an earlier test by 38 in VN."}, "notes": ["The spectrum is that of independent particles, without local fields or spin–orbit coupling. The free electrons' damping isn't calculated, but taken as 0.1 eV. The transitions between bands are smeared by 0.1 eV, and their lifetimes, which would smooth peaks and dips, are left out.", "A reflectance is a flat surface's at normal incidence, and the colour is that of its mirror reflection in daylight. They and ε are means over polarisations. The film is free-standing and has that mean ε, and the sunlight is AM1.5G. The sphere is far smaller than the wavelength, and a value for a range is a mean over photon energy. The dip is the lowest clear local minimum from 390 to 750 nm, and its place is only rough.", "The lowest plasmon is taken as the first energy at which ε₁ rises through zero with an ε₂ under 2, or under 5 if that zero is sharp. The strongest peak of energy loss can lie far higher. Over 8 eV ε₁ often grazes zero, so the plasmon can be many eV wide, and another zero could have counted. Its energy hasn't been tested against measurement."], "values": {"unscreened_plasma_energy_of_free_electrons_eV": 3.95, "least_unscreened_plasma_energy_over_polarisations_eV": 3.08, "polarisation_of_plasmon_and_onset": "across c", "lowest_plasmon_eV": 11.94, "interband_onset_eV": null, "reflectance_percent": {"450 nm": 38, "550 nm": 48, "633 nm": 51, "650 nm": 51}, "permittivity_at_633_nm": {"ε1": 1.8, "ε2": 19}, "dip_in_reflectance": {"wavelength_nm": 470, "reflectance_percent": 38}, "interband_ε2": {"0.5 eV": 27, "0.75 eV": 23, "1 eV": 26, "1.25 eV": 26, "1.5 eV": 25, "2 eV": 18, "3 eV": 11, "5 eV": 12}, "colour_CIELAB": {"L*": 75, "a*": 1, "b*": 11, "C*": 11}, "sunlight_absorbed_by_an_opaque_piece_percent": 48, "daylight_through_a_10_nm_film_percent": 30, "width_of_hyperbolic_range_eV": 0.0, "absorption_of_a_small_sphere_in_water_um2_per_um3": {"400 to 700 nm": 15, "700 to 1350 nm": 5.4}, "mean_interband_ε2_from_800_to_2500_nm": 25}, "structure": {"cell": {"a": 4.552, "c": 22.451}, "sites": [["Sc", "6c", 0, 0, 0.1288], ["Zr", "6c", 0, 0, 0.3796], ["Rh", "3a", 0, 0, 0], ["Rh", "6c", 0, 0, 0.2543]], "relaxed_in": "r²SCAN", "starting_structure": "a calculated one from the Alexandria database"}, "ground_state": {"method": "r²SCAN", "program": "dft", "energy_above_hull_meV_per_atom": 58, "magnetic_order": "none"}, "notes_on_the_results": {"notes": ["The free electrons' plasma energy is 3.95 eV (4.3 across c and 3.1 along c). The plasmon is given for light polarised across c, where the crystal conducts best. That polarisation's ε₁ first rises through zero at 0.91 eV, but with an ε₂ of 29 that is too damped to count as a plasmon. The lowest zero that is sharp, or has little loss, is the plasmon at 11.94 eV.", "Up to 8 eV, the mean ε₂ of the transitions between bands has a local peak of 18 at 4.0 eV. For light polarised across c, the ε₂ of the transitions between bands is already over 1 at 0.3 eV, the lowest energy that is looked at, so no onset is given. A clear window, in which it stays under 1 just above the plasmon, is looked for only where the plasmon lies under 5 eV.", "At 633 nm, depending on the polarisation, it reflects 52% across c and 49% along c, a contrast of 4 points by the unrounded values.", "Between 0.5 and 5 eV, a small sphere of it in water absorbs with its most prominent peak at 2.44 eV, where its cross-section for each volume is 20 μm² per μm³ and ε is 1.1 + 11i for the polarisation that absorbs most. By 5 eV that cross-section has risen further, to 44. The sphere's plasmon needs ε₁ near −3.5 and a small ε₂.", "From 2.02 eV to 2.37 eV, ε₁ is negative for one polarisation and positive for another, and that is the widest of several such stretches. But to count as hyperbolic it has to be larger in size than ε₂ in both, and no such range is 0.05 eV wide. Within that stretch it comes nearest at 2.16 eV, where ε is −1.2 + 16i across c and 2.1 + 16i along c."]}, "run_times": {"this_property": ["r²SCAN single point with independent-particle optics (7 atoms, 500 k-points, 124 bands, k·p interpolation between the k-points): 80 s on 4 vCPUs (AMD EPYC)."]}}